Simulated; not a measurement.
{"formula": "Fr4CrPo4", "space_group": "I-42m", "property": "electric field gradients and quadrupole couplings", "method": {"name": "r²SCAN+rVV10", "program": "dft", "known_error": "In our tests on 74 crystals, none a known magnet or with a U, 83 quadrupole couplings lay typically 10% from the measured ones, but small ones can be far off, and in four salts with nearly degenerate d orbitals Fe's Mössbauer splittings were mostly 1.6 to 3 times too large."}, "notes": ["The gradients are for atoms at rest. Vzz is the tensor's principal value of largest size. A coupling is the size of eQVzz/h, for the isotope's tabulated quadrupole moment Q (Stone, IAEA, INDC(NDS)-0833, 2021).", "Spin–orbit coupling is left out, which can move the gradients at and beside Po. In our tests it moved some heavy elements' by next to nothing, and Bi's in Bi₂Se₃ by over half.", "We haven't compared a gradient at Fr and Po with measurement, so the known error doesn't cover it.", "The gradients are those of the magnetic state, whose order, uneven filling of the orbitals or slight distortion can give a site a gradient or an asymmetry that the structure's symmetry forbids. Where it makes a site's atoms differ, the largest is given. An NQR line leaves out the hyperfine field of that order, which would split it.", "The remaining notes are on the crystal's structure and ground state.", "Nearly all the compounds of Fr and Po from which the hull is built are copies of like elements' compounds, so a missing competing phase is likelier than usual.", "r²SCAN puts the magnetic metals Cr, Fe and Co too low in energy beside many of their compounds, so one that has been made can seem unstable, most of all where that element is among its competing phases.", "The ground state's band edges weren't searched for again with spin–orbit coupling, so its gap with that may be too wide. The ground state's two gaps alone don't show whether spin–orbit coupling has inverted the bands.", "Without spin–orbit coupling, the gap in r²SCAN+rVV10 of a compound of Pb, Bi or Po can be far wider than the real one, as it is in PbTe and Bi₂Te₃.", "With spin–orbit coupling a gap in r²SCAN+rVV10 is usually too narrow, unless the bands are inverted, so it needn't be nearer the real one than the gap without.", "r²SCAN+rVV10 can choose the wrong magnetic order, or give one to a crystal that really has none."], "values": {"sites": {"Fr": {"Vzz_1e21_V_per_m2": 10.5, "asymmetry": 0.26}, "Cr": {"Vzz_1e21_V_per_m2": -0.197, "asymmetry": 0.02, "Vzz_axis": "along c", "isotope": "53Cr", "quadrupole_coupling_size_MHz": 0.716, "highest_NQR_line_MHz": 0.358}, "Po": {"Vzz_1e21_V_per_m2": 48.6, "asymmetry": 0.01}}}, "structure": {"cell": {"a": 7.784, "c": 15.585}, "sites": [["Fr", "8i", 0.1952, 0.1952, 0.3575], ["Cr", "2a", 0, 0, 0], ["Po", "8i", 0.1947, 0.1947, 0.1007]], "relaxed_in": "r²SCAN+rVV10", "starting_structure": "a guess, made by putting other elements into another crystal's structure, with its cell estimated from like compounds, by learned potentials and a fit to DFT's volumes"}, "ground_state": {"method": "r²SCAN+rVV10", "program": "dft", "energy_above_hull_meV_per_atom": 85, "magnetic_order": "antiferromagnetic"}, "notes_on_the_results": {"notes": ["By Löwdin's projections, Cr's d orbitals hold 4.83 electrons, and dxy + dx²−y² − (dxz + dyz)/2 − dz² is −0.01, with z along the axis of Vzz. These counts move charge from anions to cations, so they compare only between sites with like neighbours, and to about 0.03 electron. A positive imbalance makes Vzz more positive, but uneven p orbitals, which aren't counted, often outweigh it."]}, "run_times": {"this_property": ["r²SCAN+rVV10 single point with electric field gradients (18 atoms, 64 k-points, spin-polarised): 2.6 min on 16 vCPUs (Intel Xeon).", "r²SCAN+rVV10 single point (18 atoms, 64 k-points, spin-polarised): 2.9 min on 16 vCPUs (Intel Xeon).", "Together these used 89 vCPU-minutes."]}}